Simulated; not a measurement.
{"formula": "CaTi2SnO6", "space_group": "Amm2", "property": "Pockels effect", "method": {"name": "r²SCAN perturbation theory for χ⁽²⁾, the Raman tensors, the Born charges and the vibrations at Γ, in a clamped cell at 0 K and at low optical frequency", "program": "The DFT code, with our own scripts for combining those by Veithen, Gonze and Ghosez's formula", "known_error": "In our tests on ten bulk crystals with gaps over 1.5 eV in r²SCAN, a main entry was typically 16% from the measured one and 0.6 to 1.3 times it, but three or four times off against films of AlN and GaN, and other entries were rougher."}, "notes": ["r is in Voigt's notation, with x, y and z along a, b and c. Symmetry gives the entries that aren't listed, and all change sign in the inverted crystal.", "Each largest value is over all polarisations of the light and directions of the field. The field's sense, which isn't given, is the one that makes r positive, and its parts' signs follow that.", "A field E changes the refractive index n by −n³rE/2.", "Where a cation has a lone pair, as Pb, Bi and Sn can, r²SCAN can greatly overstate the polar distortion, as it did in PbTiO₃ and Sn₂P₂S₆.", "The values leave out spin–orbit coupling.", "The remaining notes are on the crystal's structure and ground state.", "The gap in r²SCAN is typically 20 to 30% too narrow, by our tests."], "values": {"largest_r_pm_per_V": 11.9, "largest_n3r_pm_per_V": 133, "largest_n3r_over_the_permittivity_along_the_field_pm_per_V": 7.43, "of_the_largest_r": {"light_polarised": "at θ = 47° from z and φ = 0° from x", "field": "at θ = 68° from z and φ = 0° from x", "electrons_part_pm_per_V": 4.19, "ions_part_pm_per_V": 7.66, "clamped_permittivity_along_the_field": 20.4, "vibrations_that_give_most": [{"frequency_cm-1": 301, "part_pm_per_V": 3.93, "kinetic_energy": "65% on O and 35% on Ti"}, {"frequency_cm-1": 405, "part_pm_per_V": 1.38, "kinetic_energy": "96% on O"}, {"frequency_cm-1": 591, "part_pm_per_V": 1.06, "kinetic_energy": "96% on O"}]}, "of_the_largest_n3r_over_the_permittivity": {"light_polarised": "at θ = 54° from z and φ = 0° from x", "field": "at θ = 34° from z and φ = 0° from x", "refractive_index": 2.244, "r_pm_per_V": 9.93, "electrons_part_pm_per_V": 4.11, "ions_part_pm_per_V": 5.82, "clamped_permittivity_along_the_field": 15.1, "vibrations_that_give_most": [{"frequency_cm-1": 301, "part_pm_per_V": 2.24, "kinetic_energy": "65% on O and 35% on Ti"}, {"frequency_cm-1": 241, "part_pm_per_V": 1.48, "kinetic_energy": "49% on O, 21% on Sn, 16% on Ca and 14% on Ti"}]}, "r_pm_per_V": {"r51": -11.0, "r42": -10.6, "r13": -6.28, "r23": -5.79, "r33": -2.44}, "electrons_parts_pm_per_V": {"r51": -3.52, "r42": -3.35, "r13": -3.34, "r23": -3.14, "r33": -1.5}, "ions_parts_pm_per_V": {"r51": -7.48, "r42": -7.25, "r13": -2.94, "r23": -2.66, "r33": -0.94}, "refractive_indices_for_light_polarised": {"along a": 2.263, "along b": 2.283, "along c": 2.207}}, "structure": {"cell": {"a": 3.711, "b": 7.502, "c": 9.218}, "sites": [["Ca", "2a", 0, 0, 0], ["Ti", "4e", 0.5, 0.2485, 0.281], ["Sn", "2a", 0, 0, 0.4975], ["O", "2b", 0.5, 0, 0.366], ["O", "2b", 0.5, 0, 0.8191], ["O", "4d", 0, 0.2383, 0.3482], ["O", "4e", 0.5, 0.1964, 0.0974]], "relaxed_in": "r²SCAN", "starting_structure": "a calculated one, made by putting other elements into a structure from the Materials Project or the Crystallography Open Database and relaxing it with the learned potential PET-OMat"}, "ground_state": {"method": "r²SCAN", "program": "dft", "energy_above_hull_meV_per_atom": 39, "magnetic_order": "none"}, "notes_on_the_results": {"notes": ["The electrons' response keeps r²SCAN's own gap, which is about 2.0 eV on its k-mesh, though a mesh can miss the band edges. The cell is clamped, as above its acoustic resonances, so the part that a piezoelectric strain adds is left out.", "The product n³r is largest for about the same light and field as r."]}, "run_times": {"this_property": ["r²SCAN DFPT Raman tensors and χ⁽²⁾ with their ground state (10 atoms, 96 k-points, further k-points of its own for the field's response): 1.9 min on 16 vCPUs (Intel Xeon).", "r²SCAN DFPT Γ-point phonons, permittivity and Born charges with their ground state (10 atoms, 120 k-points, further k-points of its own for the field's response): 27 s on 16 vCPUs (AMD EPYC).", "Together these used 37 vCPU-minutes."]}}